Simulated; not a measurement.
{"material": "amorphous Hf₇₅Ti₂₅ oxide", "family": "amorphous high-κ oxides", "design": {"base": "Hf", "second": "Ti", "second_percent": 25, "third": null, "third_percent": 0, "fourth": null, "fourth_percent": 0, "nitrogen": 0}, "nominal_atomic_percent": {"Hf": 25.0, "O": 66.67, "Ti": 8.33}, "method": "One cell of this glass, which learned potentials quenched from the melt and DFT then relaxed. One cell's values scatter about the glass's. Springs kept the hot anions from pairing. So fast a quench leaves more disorder than a real glass has, and the composition may really crystallise or unmix. VASP then calculated the cells in r²SCAN+rVV10 at one k-point, without spin. A cell counts as relaxed if no force is over 0.15 eV/Å. A learned potential proposes how the ions follow a strain or a field, and directions in which it slides are pinned. That can leave one cell's modulus a fifth too high. The moduli are Voigt's averages, an upper bound. Neighbours are counted within 1.32 times the cation's usual distance to its three nearest anions, and their means are over the cations. The mean bond length averages each kind of bond's median. The formation energy is from the elements' crystals and molecules, whose runs had their own cutoff and k-meshes, with no correction. The electrons' responses are plain r²SCAN's. The spectrum is of independent electrons on a finer mesh, with the empty bands raised by HSE06's shift. Tauc's line is fitted where α is 30,000 to 200,000 per cm, and no gap is given where it ends well below the cells' lowest transitions. The index is at 633 nm, from ε∞ in a finite field, with that spectrum's dispersion.", "check_against_measurements": {"summary": "Against measurements on dense films and bulk glasses of oxides and oxynitrides, this method's mean error, and its root-mean-square error in a change, were: density 1% low and 5% (45 cases); Young's modulus 18% low and 21% (29 cases); index 1% high and 3% (34 cases); dielectric constant κ 3% low and 37% (76 cases); Tauc gap 13% low and 23% (31 cases, and 1 with no value). Over amorphous materials of all sorts, they were 1% high and 2% for 50 bond lengths, and 1% high and 13% for 53 coordination numbers. No formation energy or thermal conductivity was compared.", "properties": {"density": {"bar": "met", "least_change_taken_as_resolved": "12%"}, "Young's modulus": {"bar": "missed, with an error in a change of 21% (23% among films), against a bar of 11% and 64% for predicting no change", "least_change_taken_as_resolved": "26%"}, "refractive index": {"bar": "missed, with an error in a change of 4.1% among films, against a bar of 3.5% and 19% for predicting no change", "least_change_taken_as_resolved": "7%"}, "dielectric constant κ": {"bar": "missed, with an error in a change of 37% (45% among films), against a bar of 15% and 90% for predicting no change", "least_change_taken_as_resolved": "57%"}, "Tauc gap": {"bar": "missed, with an error in a change of 23%, against a bar of 9% and 39% for predicting no change", "least_change_taken_as_resolved": "26%"}, "mean bond length": {"bar": "missed, with an error in a change of 2.7% among films, against a bar of 2% and 22% for predicting no change", "least_change_taken_as_resolved": "4%"}, "mean coordination number": {"bar": "missed, with an error in a change of 13% (15% among films), against a bar of 10% and 69% for predicting no change", "least_change_taken_as_resolved": "17%"}}}, "atoms_in_the_cell": {"Hf": 25, "O": 66, "Ti": 8}, "density_g_per_cm3": 8.154, "youngs_modulus_gpa": 138.425, "mean_coordination": 6.212, "mean_bond_length_angstrom": 2.067, "formation_energy_ev_per_atom": -3.62, "static_dielectric_constant": 20.155, "refractive_index": 2.149, "tauc_gap_ev": 4.434, "bulk_modulus_gpa": 120.69, "shear_modulus_gpa": 52.881, "electronic_dielectric_constant": 4.455, "hse06_gap_between_levels_at_gamma_ev": 4.429, "failures": [], "structure_from_the_learned_potential": {"cubic_cell_side_angstrom": 10.66, "positions_angstrom": {"Hf": [[5.195, 4.501, 2.462], [3.511, 9.459, 0.698], [9.098, 0.922, 5.075], [1.005, 10.625, 9.111], [4.951, 0.043, 8.858], [0.412, 8.445, 5.984], [10.321, 6.343, 0.366], [8.113, 4.882, 6.21], [3.288, 2.841, 7.631], [7.549, 2.069, 2.038], [3.15, 4.273, 4.649], [1.929, 6.831, 2.628], [10.479, 2.649, 7.198], [6.81, 9.567, 2.749], [5.42, 7.0, 4.712], [3.082, 8.03, 7.769], [1.844, 0.792, 5.319], [3.475, 5.855, 10.47], [8.082, 5.956, 2.526], [10.38, 3.858, 3.599], [0.782, 5.652, 7.987], [7.156, 2.124, 7.462], [10.117, 9.08, 2.959], [8.274, 4.09, 9.928], [5.204, 5.596, 7.486]], "O": [[9.741, 10.45, 9.67], [8.429, 10.085, 3.836], [3.389, 0.85, 1.267], [7.671, 0.015, 1.18], [4.915, 9.506, 7.201], [1.571, 10.099, 0.299], [4.268, 4.309, 8.852], [1.469, 3.736, 8.045], [6.15, 6.564, 2.829], [5.226, 4.991, 0.489], [8.979, 2.229, 3.434], [10.516, 0.174, 2.1], [10.054, 4.756, 6.822], [5.074, 4.998, 4.532], [7.195, 4.091, 2.506], [2.385, 9.412, 5.624], [3.328, 5.297, 2.645], [2.961, 3.767, 0.173], [4.099, 2.927, 3.385], [5.5, 2.515, 1.361], [0.271, 2.289, 5.155], [0.072, 10.221, 4.836], [3.491, 7.449, 3.993], [6.513, 3.117, 9.448], [1.709, 1.258, 7.544], [7.225, 0.594, 5.988], [8.804, 5.184, 4.337], [7.766, 8.521, 9.402], [10.126, 6.935, 9.05], [1.089, 9.085, 7.842], [0.409, 7.65, 4.094], [3.587, 4.646, 6.609], [3.336, 7.465, 1.016], [1.301, 4.938, 4.193], [8.513, 2.834, 5.978], [8.88, 2.876, 8.449], [8.636, 2.707, 0.569], [2.088, 9.032, 2.646], [0.863, 2.9, 2.061], [6.225, 0.866, 3.218], [4.099, 0.355, 4.727], [10.025, 5.219, 2.149], [8.31, 5.848, 0.448], [1.04, 1.842, 10.386], [8.333, 8.041, 2.466], [6.408, 3.927, 6.896], [4.278, 7.081, 6.421], [7.802, 5.651, 8.315], [3.188, 9.629, 9.161], [1.518, 5.644, 0.842], [0.223, 7.838, 1.492], [9.783, 0.79, 7.013], [9.261, 7.853, 6.676], [2.846, 2.526, 5.648], [10.466, 4.512, 9.939], [2.225, 0.877, 3.361], [4.649, 9.644, 2.5], [7.005, 0.532, 8.848], [4.579, 6.92, 8.935], [5.1, 1.461, 7.125], [5.347, 9.817, 10.576], [6.763, 6.448, 6.13], [2.156, 6.645, 9.089], [4.005, 1.776, 9.37], [5.925, 9.022, 4.638], [1.552, 6.875, 6.616]], "Ti": [[8.038, 10.223, 10.031], [5.524, 10.546, 5.829], [8.522, 7.361, 8.256], [1.167, 3.562, 0.357], [1.344, 0.933, 1.561], [3.327, 9.261, 3.9], [4.889, 3.163, 10.329], [4.325, 1.219, 2.807]]}}, "structure_relaxed_by_dft": {"cubic_cell_side_angstrom": 10.632, "positions_angstrom": {"Hf": [[5.193, 4.489, 2.46], [3.486, 9.427, 0.713], [9.069, 0.921, 5.054], [1.025, 10.594, 9.082], [4.943, 0.024, 8.846], [0.391, 8.423, 5.975], [10.304, 6.351, 0.344], [8.092, 4.854, 6.19], [3.293, 2.827, 7.609], [7.525, 2.061, 2.022], [3.154, 4.278, 4.647], [1.877, 6.761, 2.65], [10.461, 2.644, 7.172], [6.787, 9.528, 2.72], [5.417, 6.981, 4.703], [3.057, 7.997, 7.752], [1.849, 0.797, 5.305], [3.464, 5.837, 10.472], [8.072, 5.948, 2.512], [10.353, 3.842, 3.574], [0.785, 5.622, 7.961], [7.133, 2.12, 7.452], [10.104, 9.066, 2.949], [8.252, 4.083, 9.903], [5.198, 5.595, 7.482]], "O": [[9.727, 10.414, 9.652], [8.402, 10.061, 3.815], [3.369, 0.859, 1.259], [7.655, 0.026, 1.182], [4.934, 9.47, 7.183], [1.56, 10.073, 0.31], [4.263, 4.292, 8.833], [1.469, 3.713, 8.036], [6.135, 6.549, 2.818], [5.22, 4.974, 0.483], [8.952, 2.229, 3.424], [10.488, 0.2, 2.104], [10.035, 4.746, 6.786], [5.072, 4.981, 4.524], [7.195, 4.082, 2.47], [2.376, 9.376, 5.62], [3.329, 5.27, 2.609], [2.947, 3.747, 0.16], [4.108, 2.923, 3.397], [5.485, 2.502, 1.357], [0.28, 2.307, 5.13], [0.077, 10.194, 4.826], [3.465, 7.379, 3.995], [6.502, 3.103, 9.417], [1.739, 1.24, 7.507], [7.215, 0.585, 5.985], [8.778, 5.141, 4.312], [7.741, 8.498, 9.409], [10.093, 6.932, 9.004], [1.072, 9.043, 7.826], [0.382, 7.61, 4.096], [3.575, 4.644, 6.607], [3.293, 7.448, 1.037], [1.311, 4.956, 4.141], [8.495, 2.812, 5.966], [8.853, 2.887, 8.409], [8.646, 2.691, 0.562], [2.047, 9.013, 2.692], [0.848, 2.908, 2.027], [6.202, 0.86, 3.213], [4.069, 0.34, 4.711], [10.025, 5.241, 2.142], [8.302, 5.836, 0.444], [1.03, 1.836, 10.314], [8.312, 8.029, 2.435], [6.381, 3.916, 6.877], [4.274, 7.071, 6.409], [7.79, 5.625, 8.291], [3.166, 9.609, 9.133], [1.508, 5.619, 0.84], [0.235, 7.831, 1.488], [9.79, 0.776, 6.999], [9.197, 7.855, 6.645], [2.843, 2.533, 5.63], [10.437, 4.527, 9.876], [2.203, 0.936, 3.347], [4.618, 9.607, 2.502], [6.988, 0.53, 8.834], [4.548, 6.905, 8.931], [5.072, 1.447, 7.103], [5.329, 9.785, 10.573], [6.746, 6.421, 6.117], [2.136, 6.613, 9.078], [4.0, 1.755, 9.355], [5.905, 8.996, 4.622], [1.547, 6.859, 6.594]], "Ti": [[8.028, 10.203, 10.018], [5.511, 10.524, 5.814], [8.482, 7.352, 8.234], [1.152, 3.555, 0.313], [1.338, 0.96, 1.551], [3.315, 9.184, 3.91], [4.873, 3.148, 10.298], [4.3, 1.215, 2.816]]}}, "run_times": ["melt and quench on the learned potential PET-MAD-S 1.6, 3 runs (99 atoms): 8,098 to 8,302 s each on 4 vCPUs (AMD EPYC).", "r²SCAN+rVV10 relaxation in VASP, 6 runs (99 to 102 atoms): 374 to 1,012 s each on 16 vCPUs (AMD EPYC, Intel Xeon).", "r²SCAN response to a field in VASP, 4 runs (99 to 102 atoms): 956 to 1,934 s each on 16 vCPUs (AMD EPYC, Intel Xeon).", "r²SCAN+rVV10 force constants in VASP, 4 runs (99 to 102 atoms): 740 to 2,496 s each on 16 vCPUs (AMD EPYC, Intel Xeon).", "r²SCAN+rVV10 elastic constants in VASP, 6 runs (99 to 102 atoms): 1,173 to 2,904 s each on 16 vCPUs (AMD EPYC, Intel Xeon).", "HSE06 levels in VASP, 4 runs (99 to 102 atoms): 217 to 335 s each on 16 vCPUs (AMD EPYC).", "r²SCAN optical spectrum in VASP, 4 runs (99 to 102 atoms): 541 to 1,222 s each on 16 vCPUs (AMD EPYC, Intel Xeon).", "melt and quench on the learned potential PET-MAD-S 1.6 (with VASP's single points, to correct its pressure), 3 runs (99 to 102 atoms): 5,601 to 9,402 s each on 4 vCPUs (AMD EPYC, Intel Xeon)."]}